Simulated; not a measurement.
{"formula": "Ra3AmTa2O9", "space_group": "P-3m1", "property": "relaxed structure and formation energy", "method": {"name": "r²SCAN", "program": "dft", "known_error": "On compounds of Pa to Cm in our tests, with or without rVV10, it missed over 50 measured formation enthalpies by 0.07 to 0.08 eV per atom and 147 volumes by 2.2% on average."}, "notes": ["DFT took every step of the relaxation. No distortion of lower symmetry was looked for, except any that an order of spins or orbitals brings, so the crystal may be unstable against one.", "The hull is built from a list of measured and predicted phases of these elements, in the same method. Most of those were relaxed by a learned potential and then loosely by DFT, which in a few left the potential's cell as it was.", "In our tests the cohesive energies of 22 transition metals missed by 0.4 eV per atom on average, and a compound carries its elements' errors in proportion.", "In our tests the cohesive energies of Th to Cm missed by up to 1 eV per atom.", "The density takes Am's mass number as 243.", "A label such as Ra1 counts that element's sites, in the structure's order.", "The formation energy is relative to bcc Ra, distorted double hcp Am (antiferromagnetic in r²SCAN, unlike the real metal), bcc Ta and O₂ molecules.", "Our list of phases has no other structure of this formula, so none was compared.", "Nearly all the compounds of Am and Ra from which the hull is built are copies of like elements' compounds, so a missing competing phase is likelier than usual.", "A partly filled 5f shell has several states in r²SCAN, and a calculation can end in one that is up to 0.1 eV per atom above the lowest, with another gap and another ranking of the magnetic orders. In our tests against measurement, r²SCAN bound trivalent americium too weakly, by about 0.8 eV for each Am atom, and tetravalent by 0.4. So it can make americium divalent where it really isn't.", "The moments on americium are the spins alone, without the orbital moment. In trivalent americium, the usual kind, the orbital moment cancels the spin, so americium may really have no moment.", "Radium and americium have no stable isotopes, so this crystal is radioactive.", "Without a U, r²SCAN can turn an insulating oxide or halide with moments into a metal.", "r²SCAN can give a metal moments that are too large, or that the real one lacks, and can choose the wrong order."], "caution": "Some of these results are doubtful; see the notes after them.", "structure": {"cell": {"a": 6.042, "c": 7.5}, "sites": [["Ra", "1a", 0, 0, 0], ["Ra", "2d", "1/3", "2/3", 0.3279], ["Am", "1b", 0, 0, 0.5], ["Ta", "2d", "1/3", "2/3", 0.8383], ["O", "3e", 0.5, 0, 0], ["O", "6i", 0.1805, 0.8195, 0.6934]], "relaxed_in": "r²SCAN", "before_relaxation": {"source": "a guess, made by putting other elements into another crystal's structure, with its cell estimated from like compounds, by learned potentials and a fit to DFT's volumes", "space_group": "P-3m1", "cell": {"a": 6.012, "c": 7.461}, "sites": [["Ra", "1a", 0, 0, 0], ["Ra", "2d", "1/3", "2/3", 0.325], ["Am", "1b", 0, 0, 0.5], ["Ta", "2d", "1/3", "2/3", 0.8369], ["O", "3e", 0.5, 0, 0], ["O", "6i", 0.1781, 0.8219, 0.6918]]}}, "values": {"formation_energy_eV_per_atom": -3.17, "energy_above_hull_meV_per_atom": 0, "cohesive_energy_eV_per_atom": 6.38, "band_gap_eV": 0.0, "states_at_fermi_level_per_eV_per_atom": 0.16, "unenhanced_sommerfeld_coefficient_mJ_per_K2_per_mol_of_atoms": 0.37, "density_g_per_cm3": 9.99, "volume_Å3_per_atom": 15.81, "magnetic_order": "ferromagnetic", "kind_of_order_is_decided_in_this_method": true, "net_moment_μB_per_formula_unit": 7.0, "formation_energy_with_spin_orbit_eV_per_atom": -3.166, "band_gap_with_spin_orbit_eV": 0.0, "states_at_fermi_level_with_spin_orbit_per_eV_per_atom": null, "dimensions_of_bonding": 3, "is_polar": false, "nearest_neighbours_Å": {"Ta–O": 1.93, "Am–O": 2.38, "Ra–O": 2.98}, "neighbours": {"Ra1": "12 O (6 at 2.98 and 6 at 3.02 Å) [RaO₁₂ cuboctahedron]", "Ra2": "12 O (3 at 3.01, 6 at 3.03 and 3 at 3.17 Å) [RaO₁₂ cuboctahedron]", "Am": "6 O at 2.38 Å [AmO₆ octahedron, angles 87 to 93°]", "Ta": "6 O (3 at 1.93 and 3 at 2.12 Å) [TaO₆ octahedron]", "O1": "2 Ta at 2.12 Å (180° apart) and 4 Ra (2 at 3.01 and 2 at 3.02 Å)", "O2": "1 Ta at 1.93 Å, 1 Am at 2.38 Å and 4 Ra (1 at 2.98, 2 at 3.03 and 1 at 3.17 Å)"}, "shortest_distances_of_other_pairs_Å": {"Ra–Ta": 3.67, "Ra–Am": 3.72}, "lowest_mixture_of_other_formulas": [{"formula": "Ra2AmTaO6", "space_group": "R-3", "share_of_atoms": 0.667, "formation_energy_eV_per_atom": -3.203, "structure_is_by_analogy": true}, {"formula": "Ra5Ta4O15", "space_group": "P-3m1", "share_of_atoms": 0.32, "formation_energy_eV_per_atom": -3.222, "structure_is_by_analogy": true}, {"formula": "Ta", "space_group": "P-42_1m", "share_of_atoms": 0.013, "formation_energy_eV_per_atom": -0.01, "lies_below_the_elements_reference": true, "structure_is_from": "the Materials Project"}], "energy_above_that_mixture_meV_per_atom": -4}, "notes_on_the_results": {"notes": ["The values with spin–orbit coupling rest on a further run, with no atom moved and the spins started along c. All the others leave it out. With Pa to Cm we haven't tested the coupling's effect on the formation energy against measurement, and it can differ much between functionals and between programs. The states vary steeply with energy near the Fermi level, so their average can be far from the density at that level itself.", "The states at the Fermi level are averaged over about 0.1 eV. Its bands overlap so little that this average may be what gives it most of them, so they and the Sommerfeld coefficient are only rough.", "Through its 12 O, Ra1 shares faces with 6 Ra, 2 Am and 6 Ta, and corners with 12 Ra. Through its 12 O, Ra2 shares faces with 6 Ra, 3 Am and 5 Ta, and corners with 12 Ra. Through its 6 O, Am shares faces with 8 Ra, and corners with 6 Ta. Through its 6 O, Ta shares faces with 8 Ra, and corners with 3 Am and 3 Ta (Ta–O–Ta 180°).", "The relaxed crystal is itself among the listed phases, one built by analogy with a form of Ba₃CaTa₂O₉.", "Any gap is under 0.05 eV, as the valence and conduction bands touch or nearly do. r²SCAN puts the filled 5f levels of americium too high and the empty ones too low, which can close a gap, and then makes its magnetic order unreliable.", "With spin–orbit coupling it has no gap, as the valence and conduction bands, of both spins together, overlap by at least 0.04 eV. Without it there is none, as they overlap by at least 0.02 eV. The two overlaps come from different k-points, so a change in them needn't all be the coupling's."]}, "run_times": {"relaxation_and_ground_state": ["r²SCAN single point, 4 runs (15 atoms, spin-polarised): from 28 s (100 k-points, light settings) to 63 s (144 k-points, light settings) on 4 vCPUs (Intel Xeon), summing to 2.9 min.", "r²SCAN single point, 14 runs (spin-polarised): from 17 s (30 atoms, 72 k-points, light settings) to 2.7 min (30 atoms, 256 k-points) on 16 vCPUs, summing to 9.7 min.", "r²SCAN relaxation (15 atoms, 144 k-points, spin-polarised, 7 steps): 1.7 min on 16 vCPUs (Intel Xeon).", "r²SCAN single point with band energies, 4 runs (15 atoms, 8×8×8 k-mesh, spin-polarised): from 35 s (bands at 14 k-points) to 56 s (bands at 394 k-points) on 16 vCPUs, summing to 3.1 min.", "r²SCAN single point with density of states (15 atoms, 100 k-points, 800-point k-mesh for the density of states, spin-polarised): 38 s on 16 vCPUs (Intel Xeon).", "r²SCAN+SOC single point with density of states (15 atoms, 100 k-points, 800-point k-mesh for the density of states): 2.1 min on 16 vCPUs (AMD EPYC).", "r²SCAN+SOC single point with band energies (15 atoms, 100 k-points, bands at 13 k-points): 2.9 min on 16 vCPUs (Intel Xeon).", "Together these used 5.6 vCPU-hours."]}}